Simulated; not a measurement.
{"formula": "BaSb2F12", "space_group": "P-1", "property": "electric field gradients and quadrupole couplings", "method": {"name": "r²SCAN+rVV10", "program": "dft", "known_error": "In our tests on 74 crystals, 83 quadrupole couplings of various elements lay typically 10% from the measured ones, and within 25% four times in five, though small ones can be far off."}, "notes": ["The gradients are for atoms at rest. Vzz is the tensor's principal value of largest size. A coupling is the size of eQVzz/h, for the isotope's tabulated quadrupole moment Q (Stone, IAEA, INDC(NDS)-0833, 2021). A site's number counts its element's sites in the structure's order.", "Spin–orbit coupling is left out, which can move the gradients at and beside Sb. In our tests it moved some heavy elements' by next to nothing, and Bi's in Bi₂Se₃ by over half.", "The remaining notes are on the crystal's structure and ground state.", "The gap of a halide in r²SCAN+rVV10 is typically 25 to 35% too narrow, by our tests."], "caution": "Some of these results are doubtful; see the notes after them.", "structure": {"cell": {"a": 4.916, "b": 4.923, "c": 8.864, "alpha": 101.96, "beta": 91.98, "gamma": 96.95}, "sites": [["Ba", "1a", 0, 0, 0], ["Sb", "2i", 0.4023, 0.3105, 0.7181], ["F", "2i", 0.1253, 0.4637, 0.8501], ["F", "2i", 0.1724, 0.9656, 0.7027], ["F", "2i", 0.2405, 0.4017, 0.547], ["F", "2i", 0.3116, 0.8524, 0.3812], ["F", "2i", 0.3781, 0.336, 0.2176], ["F", "2i", 0.4593, 0.7797, 0.092]], "relaxed_in": "r²SCAN+rVV10", "starting_structure": "a calculated one from the Alexandria database"}, "values": {"sites": {"Ba": {"Vzz_1e21_V_per_m2": -3.7, "asymmetry": 0.79, "isotope": "137Ba", "quadrupole_coupling_size_MHz": 21.1, "highest_NQR_line_MHz": 11.6}, "Sb": {"Vzz_1e21_V_per_m2": 2.92, "asymmetry": 0.86, "Vzz_axis": "at 72° to its shortest bond (to F)", "isotope": "121Sb", "quadrupole_coupling_size_MHz": 38.4, "highest_NQR_line_MHz": 10.4}, "F1": {"Vzz_1e21_V_per_m2": 13.7, "asymmetry": 0.26}, "F2": {"Vzz_1e21_V_per_m2": 15.2, "asymmetry": 0.16}, "F3": {"Vzz_1e21_V_per_m2": 18.1, "asymmetry": 0.01}, "F4": {"Vzz_1e21_V_per_m2": 17.0, "asymmetry": 0.05}, "F5": {"Vzz_1e21_V_per_m2": 15.8, "asymmetry": 0.05}, "F6": {"Vzz_1e21_V_per_m2": 13.2, "asymmetry": 0.26}}}, "ground_state": {"method": "r²SCAN+rVV10", "program": "dft", "energy_above_hull_meV_per_atom": 0, "magnetic_order": "none"}, "notes_on_the_results": {"notes": ["By Löwdin's projections, Sb's p orbital along the axis of Vzz holds 0.49 electrons, and the two across it 0.49 each on average. These counts move charge from anions to cations, so they compare only between sites with like neighbours, and to about 0.03 electron. In our tests an imbalance of under 0.2 electron followed the gradient poorly.", "Where the asymmetry is near 1, Vzz's sign and axis say little.", "The remaining notes are on the crystal's structure and ground state.", "The crystal's relaxation began in space group P1 with 15 atoms in the primitive cell, and ended within 0.03 Å of the higher symmetry of space group P-1."]}, "run_times": {"this_property": ["r²SCAN+rVV10 single point with electric field gradients (15 atoms, 192 k-points): 18 s on 16 vCPUs (AMD EPYC).", "r²SCAN+rVV10 single point (15 atoms, 192 k-points): 20 s on 16 vCPUs (AMD EPYC).", "Together these used 10 vCPU-minutes."]}}